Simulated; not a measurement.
{"material": "Al0.67Sc0.33N with In on 16.7% of the cation sites, stress-free", "series": ["Wurtzites with 8 In on cation sites, in a cell of 48 formula units, stress-free: the host changes", "Al0.67Sc0.33N with 8 X on cation sites, in a cell of 48 formula units, stress-free: the element X changes", "Al0.67Sc0.33N with n In on cation sites, in a cell of 48 formula units, stress-free: the number n changes"], "method": "Plane-wave PAW DFT in our DFT code, with static nuclei, in a neutral periodic cell of 48 formula units, Al24Sc16In8N48. Structures were searched with the learned potential PET-MAD, which also proposed the steps, and relaxed on r²SCAN+rVV10's forces at the k-point (¼, ¼, ¼). Values in r²SCAN, PBEsol and LDA are each relaxed again in that functional, on its own lattice, and HSE06's are single points on the r²SCAN+rVV10 structures. Energies, gaps and charges are taken on four k-points that include Γ, after a search for lower electronic states, which also tries spin in the main method, and in the others if the gap is narrow. A gap is between the last filled and the first empty level there, a defect's included. The smooth cutoff is centred at 570 eV, or 510 eV in HSE06. The cell's size and c/a are free, and it keeps its hexagonal or cubic shape. The cations are in one fixed quasi-random arrangement. Coordinations are Hoppe's effective ones, with their weighted bond lengths. The layered structure is the wurtzite's own cell, relaxed with each column's mean buckling held at zero, so it needn't be a minimum. Rock salt and zinc blende have a quasi-random arrangement of their own. Two cells' levels are lined up by the mean electrostatic potential at their N atoms. There is no vibrational, surface or interface energy.", "known_errors": ["The checks against measurements give mean differences, for r²SCAN+rVV10 unless another method is named. Our marks were set beforehand. A value's is in brackets, and changes between compositions or stresses have to be within 50% of their size, with 80% going the right way.", "The lattice constant a, against AlScN and GaScN films: 0.8% off on 13 values (mark 1%); the changes are 31% off; 9 of 9 go the right way. This met our marks.", "The ratio c/a, against AlScN, AlBN, GaScN and ZnMgO films: 0.9% off on 20 values (mark 1.5%); the changes are 33% off; 12 of 12 go the right way. This met our marks.", "The HSE06 gap, against AlScN, AlBN, AlYN and ZnMgO films: 12% off on 13 values (mark 10%); the changes are 39% off; 7 of 8 go the right way. This missed our marks.", "The dopant's share past which rock salt is lower than wurtzite, against where it first appears in films: 33% off on 4 values (mark 25%). This missed our marks. It's 49% against 35 to 40% in AlScN, 37% against 58% in ZnMgO, and 19% against 30% in AlCrN.", "Other dopants weren't checked, nor the effects of vacancies or strain.", "VASP's r²SCAN+rVV10 differs by 1% on 7 energies (of 339 meV per formula unit on average).", "In undoped crystals, on 33 energies (of 350 meV per formula unit on average), the differences from the RPA are 3% for r²SCAN+rVV10, 5% for r²SCAN, 9% for PBEsol, 6% for LDA and 4% for HSE06.", "A doped cell's stress-free phases are searched twice, the second time harder. So a lower form may remain.", "Another quasi-random arrangement of the dopants changed 36 energies between phases by 5% on average, and 27 meV per formula unit at most."], "energy_over_the_wurtzite_phase_meV_per_formula_unit": {"layered hexagonal (held flat)": {"r²SCAN+rVV10": 122.0, "r²SCAN": 133.3, "PBEsol": 93.3, "LDA": 86.2, "HSE06": 126.3, "methods_agree_on_the_sign": "yes"}, "rock salt": {"r²SCAN+rVV10": 165.1, "r²SCAN": 214.0, "PBEsol": 113.0, "LDA": 93.2, "HSE06": 195.0, "methods_agree_on_the_sign": "yes"}, "zinc blende": {"r²SCAN+rVV10": 93.3, "r²SCAN": 92.3, "PBEsol": 84.5, "LDA": 86.8, "HSE06": 96.1, "methods_agree_on_the_sign": "yes"}}, "lowest_of_these": {"r²SCAN+rVV10": "wurtzite", "r²SCAN": "wurtzite", "PBEsol": "wurtzite", "LDA": "wurtzite", "HSE06": "wurtzite"}, "changes": {"from": "AlN with Sc on 33.3% of the cation sites, stress-free", "the layered hexagonal (held flat) phase's energy over the wurtzite phase's, in meV per formula unit": {"r²SCAN+rVV10": 46.4, "r²SCAN": 47.0, "PBEsol": 52.6, "LDA": 55.2, "HSE06": 52.2, "methods_agree_on_the_sign": "yes"}, "the rock salt phase's energy over the wurtzite phase's, in meV per formula unit": {"r²SCAN+rVV10": 63.2, "r²SCAN": 66.6, "PBEsol": 86.6, "LDA": 89.9, "HSE06": 86.0, "methods_agree_on_the_sign": "yes"}, "the zinc blende phase's energy over the wurtzite phase's, in meV per formula unit": {"r²SCAN+rVV10": -10.3, "r²SCAN": -9.8, "PBEsol": -14.4, "LDA": -16.4, "HSE06": -10.8, "methods_agree_on_the_sign": "yes"}, "the wurtzite phase's gap, in eV": {"r²SCAN+rVV10": -0.54, "r²SCAN": -0.57, "PBEsol": -0.51, "LDA": -0.31, "HSE06": -0.69, "methods_agree_on_the_sign": "yes"}, "the wurtzite phase's last filled and first empty levels, in eV": {"HSE06": [0.31, -0.37]}}, "phases": {"wurtzite": {"search": "PET-MAD relaxed 51 starts, of which 51 kept this phase, and r²SCAN+rVV10 refined 2.", "r²SCAN+rVV10": {"a_A": 3.327, "c_A": 5.137, "c_over_a": 1.544, "mean_u": 0.3924, "least_and_most_buckling_of_a_column_A": [0.39, 0.7], "volume_per_cation_site_A3": 24.61, "by_element": {"Al": {"coordination": 4.0, "bond_A": 1.912, "bader_charge_e": 2.49}, "Sc": {"coordination": 4.0, "bond_A": 2.085, "bader_charge_e": 1.89}, "In": {"coordination": 4.0, "bond_A": 2.14, "bader_charge_e": 1.53}, "N": {"coordination": 3.7, "bond_A": 1.981, "bader_charge_e": -2.13}}}, "r²SCAN": {"a_A": 3.33, "c_A": 5.155}, "PBEsol": {"a_A": 3.328, "c_A": 5.131}, "LDA": {"a_A": 3.303, "c_A": 5.077}, "gap_eV": {"r²SCAN+rVV10": 3.16, "r²SCAN": 3.18, "PBEsol": 2.68, "LDA": 2.83, "HSE06": 3.89}}, "layered hexagonal (held flat)": {"r²SCAN+rVV10": {"a_A": 3.499, "c_A": 4.422, "c_over_a": 1.264, "mean_u": 0.5, "least_and_most_buckling_of_a_column_A": [0.0, 0.0], "volume_per_cation_site_A3": 23.44, "by_element": {"Al": {"coordination": 4.3, "bond_A": 1.979, "bader_charge_e": 2.5}, "Sc": {"coordination": 4.8, "bond_A": 2.128, "bader_charge_e": 1.89}, "In": {"coordination": 4.8, "bond_A": 2.185, "bader_charge_e": 1.6}, "N": {"coordination": 4.4, "bond_A": 2.051, "bader_charge_e": -2.15}}}, "r²SCAN": {"a_A": 3.504, "c_A": 4.432}, "PBEsol": {"a_A": 3.503, "c_A": 4.41}, "LDA": {"a_A": 3.475, "c_A": 4.367}, "gap_eV": {"r²SCAN+rVV10": 2.15, "r²SCAN": 2.17, "PBEsol": 1.77, "LDA": 1.73, "HSE06": 3.0}, "last_filled_and_first_empty_levels'_shifts_from_the_wurtzite_phase_eV": {"HSE06": [1.08, 0.18]}}, "rock salt": {"search": "PET-MAD relaxed 51 starts, of which 51 kept this phase, and r²SCAN+rVV10 refined 2.", "r²SCAN+rVV10": {"a_A": 4.323, "volume_per_cation_site_A3": 20.19, "by_element": {"Al": {"coordination": 5.7, "bond_A": 2.085, "bader_charge_e": 2.51}, "Sc": {"coordination": 5.8, "bond_A": 2.192, "bader_charge_e": 1.91}, "In": {"coordination": 5.9, "bond_A": 2.241, "bader_charge_e": 1.65}, "N": {"coordination": 5.6, "bond_A": 2.138, "bader_charge_e": -2.17}}}, "r²SCAN": {"a_A": 4.33}, "PBEsol": {"a_A": 4.32}, "LDA": {"a_A": 4.283}, "gap_eV": {"r²SCAN+rVV10": 2.05, "r²SCAN": 2.07, "PBEsol": 1.61, "LDA": 1.54, "HSE06": 2.87}, "last_filled_and_first_empty_levels'_shifts_from_the_wurtzite_phase_eV": {"HSE06": [0.83, -0.2]}}, "zinc blende": {"search": "PET-MAD relaxed 51 starts, of which 51 kept this phase, and r²SCAN+rVV10 refined 2.", "r²SCAN+rVV10": {"a_A": 4.63, "volume_per_cation_site_A3": 24.81, "by_element": {"Al": {"coordination": 4.0, "bond_A": 1.919, "bader_charge_e": 2.48}, "Sc": {"coordination": 4.0, "bond_A": 2.077, "bader_charge_e": 1.87}, "In": {"coordination": 4.0, "bond_A": 2.14, "bader_charge_e": 1.48}, "N": {"coordination": 3.8, "bond_A": 1.988, "bader_charge_e": -2.11}}}, "r²SCAN": {"a_A": 4.638}, "PBEsol": {"a_A": 4.629}, "LDA": {"a_A": 4.59}, "gap_eV": {"r²SCAN+rVV10": 3.08, "r²SCAN": 3.09, "PBEsol": 2.62, "LDA": 2.77, "HSE06": 3.83}, "last_filled_and_first_empty_levels'_shifts_from_the_wurtzite_phase_eV": {"HSE06": [-0.13, -0.2]}}}, "r²SCAN+rVV10_structure_of_the_wurtzite_phase": {"cell_A": [[9.98, 0.0, 0.0], [0.0, 11.523, 0.0], [0.0, 0.0, 10.273]], "fractional_positions": {"Al": "0.0007 0.0089 0.0021; 0.1658 0.2400 0.0080; 0.9951 0.1568 0.2480; 0.9954 0.0061 0.5010; 0.9952 0.1590 0.7559; 0.1595 0.9287 0.2539; 0.9966 0.4984 0.5068; 0.0008 0.6742 0.7537; 0.1596 0.9229 0.7513; 0.3382 0.1652 0.2561; 0.5044 0.4059 0.2630; 0.5118 0.2498 0.4991; 0.3411 0.4965 0.0156; 0.4956 0.7524 0.0059; 0.5041 0.9210 0.2525; 0.5010 0.7506 0.4994; 0.4967 0.9155 0.7520; 0.8364 0.2388 0.0035; 0.6674 0.1643 0.2516; 0.8319 0.2450 0.5014; 0.6723 0.1611 0.7526; 0.8344 0.9282 0.2493; 0.6692 0.4965 0.4978; 0.8415 0.9264 0.7565", "Sc": "0.1671 0.4081 0.2356; 0.0005 0.4952 0.9933; 0.1650 0.7579 0.9895; 0.1625 0.7575 0.5034; 0.3282 0.9984 0.0052; 0.4992 0.2508 0.0006; 0.3351 0.9970 0.4857; 0.3330 0.1606 0.7427; 0.5017 0.4121 0.7371; 0.3357 0.6754 0.2399; 0.3344 0.5020 0.4830; 0.3364 0.6702 0.7522; 0.6659 0.0005 0.9914; 0.8327 0.4037 0.2550; 0.8356 0.7612 0.9934; 0.6623 0.6701 0.2446", "In": "0.1586 0.2476 0.4933; 0.1694 0.4147 0.7613; 0.9996 0.6735 0.2486; 0.6678 0.0049 0.5040; 0.8352 0.4049 0.7426; 0.6639 0.4945 0.0056; 0.8288 0.7537 0.5024; 0.6666 0.6735 0.7526", "N": "0.9988 0.0016 0.1883; 0.1655 0.2267 0.1963; 0.9803 0.1597 0.4332; 0.1502 0.4253 0.4388; 0.9994 0.0029 0.6894; 0.1497 0.2387 0.7021; 0.0010 0.1683 0.9444; 0.1831 0.4056 0.9780; 0.9941 0.4971 0.1900; 0.1696 0.7745 0.1929; 0.0013 0.6540 0.4554; 0.1486 0.9296 0.4378; 0.0015 0.5165 0.6944; 0.1578 0.7601 0.7120; 0.9991 0.6659 0.9371; 0.1521 0.9316 0.9355; 0.3351 0.0024 0.2164; 0.5016 0.2461 0.2049; 0.3516 0.1745 0.4427; 0.5141 0.4082 0.4496; 0.3306 0.9859 0.6953; 0.5171 0.2359 0.6859; 0.3244 0.1679 0.9458; 0.4841 0.4189 0.9392; 0.3513 0.4917 0.2052; 0.4998 0.7693 0.1870; 0.3400 0.6795 0.4455; 0.5053 0.9032 0.4345; 0.3351 0.5038 0.6833; 0.4981 0.7654 0.6825; 0.3421 0.6577 0.9643; 0.4925 0.9038 0.9359; 0.6645 0.0042 0.2013; 0.8331 0.2297 0.1881; 0.6705 0.1810 0.4359; 0.8361 0.4116 0.4630; 0.6669 0.9965 0.7177; 0.8350 0.2250 0.6860; 0.6764 0.1726 0.9364; 0.8355 0.3954 0.9533; 0.6577 0.4890 0.2141; 0.8273 0.7717 0.1960; 0.6514 0.6577 0.4494; 0.8466 0.9272 0.4339; 0.6674 0.5022 0.6819; 0.8485 0.7662 0.7139; 0.6554 0.6757 0.9636; 0.8478 0.9338 0.9391"}}, "run_times": ["one phase's search with PET-MAD, and its r²SCAN+rVV10 relaxations in our DFT code, 6 runs (96 atoms): 124 to 246 s each on 8 vCPUs (AMD EPYC).", "one route's r²SCAN+rVV10 relaxations and elastic bands in our DFT code, with starts and steps from PET-MAD (96 atoms): 902 s on 8 vCPUs (AMD EPYC).", "r²SCAN+rVV10 single points in our DFT code, with a search for lower electronic states and Bader charges (96 atoms): 515 s on 16 vCPUs (AMD EPYC).", "the phases, bands and saddle relaxed again in r²SCAN, in our DFT code, with steps from PET-MAD (96 atoms): 805 s on 8 vCPUs (AMD EPYC).", "r²SCAN single points in our DFT code, with a search for lower electronic states (96 atoms): 215 s on 16 vCPUs (Intel Xeon).", "the phases, bands and saddle relaxed again in PBEsol, in our DFT code, with steps from PET-MAD (96 atoms): 573 s on 8 vCPUs (AMD EPYC).", "PBEsol single points in our DFT code, with a search for lower electronic states (96 atoms): 58 s on 16 vCPUs (AMD EPYC).", "the phases, bands and saddle relaxed again in LDA, in our DFT code, with steps from PET-MAD (96 atoms): 540 s on 8 vCPUs (AMD EPYC).", "LDA single points in our DFT code, with a search for lower electronic states (96 atoms): 81 s on 16 vCPUs (AMD EPYC).", "HSE06 single points in our DFT code, with a search for lower electronic states (96 atoms): 38 s on one H200."]}